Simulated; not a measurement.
{"formula": "Ca3Ge2", "space_group": "P4/mbm", "property": "relaxed structure and formation energy", "method": {"name": "r²SCAN", "program": "dft", "known_error": "On alloys and other crystals with few anions or none in our tests, it missed measured formation enthalpies by 0.05 eV per atom and volumes by 1.5% on average. Its competing phases and elements may have used any of our builds. Put on one zero, their energies agreed within 0.13 meV per atom in nine of ten, but about one magnetic run in fifty ended in another state."}, "notes": ["A learned potential took the relaxation's first steps, and DFT finished it. No distortion of lower symmetry was looked for, except any that an order of spins or orbitals brings, so the crystal may be unstable against one.", "The states at the Fermi level are averaged over about 0.1 eV.", "A label such as Ca1 counts that element's sites, in the structure's order.", "The formation energy is relative to fcc Ca and diamond Ge.", "Our list of phases has no other structure of this formula, so none was compared."], "values": {"formation_energy_eV_per_atom": -0.659, "energy_above_hull_meV_per_atom": 78, "cohesive_energy_eV_per_atom": 3.46, "band_gap_eV": 0.0, "states_at_fermi_level_per_eV_per_atom": 0.4, "unenhanced_sommerfeld_coefficient_mJ_per_K2_per_mol_of_atoms": 0.95, "density_g_per_cm3": 3.29, "volume_Å3_per_atom": 26.77, "magnetic_order": "antiferromagnetic", "kind_of_order_is_decided_in_this_method": false, "net_moment_μB_per_formula_unit": 0.0, "dimensions_of_bonding": 3, "is_polar": false, "nearest_neighbours_Å": {"Ge–Ge": 2.56, "Ca–Ge": 3.14}, "neighbours": {"Ca1": "4 Ge at 3.14 Å and 8 Ca at 3.63 Å", "Ca2": "6 Ge (4 at 3.17 and 2 at 3.21 Å) and 4 Ca at 3.63 Å", "Ge": "1 Ge at 2.56 Å and 8 Ca (2 at 3.14, 4 at 3.17 and 2 at 3.21 Å)"}, "lowest_mixture_of_other_formulas": [{"formula": "Ca2Ge", "space_group": "Pnma", "share_of_atoms": 0.6, "formation_energy_eV_per_atom": -0.723, "structure_is_from": "the Materials Project"}, {"formula": "CaGe", "space_group": "Cmcm", "share_of_atoms": 0.4, "formation_energy_eV_per_atom": -0.757, "structure_is_from": "the Materials Project"}], "energy_above_that_mixture_meV_per_atom": 78}, "structure": {"cell": {"a": 7.816, "c": 4.382}, "sites": [["Ca", "2a", 0, 0, 0], ["Ca", "4h", 0.1715, 0.6715, 0.5], ["Ge", "4g", 0.3841, 0.8841, 0]], "relaxed_in": "r²SCAN", "before_relaxation": {"source": "a calculated one from the Alexandria database", "space_group": "P4/mbm", "cell": {"a": 7.826, "c": 4.436}, "sites": [["Ca", "2a", 0, 0, 0], ["Ca", "4h", 0.1699, 0.6699, 0.5], ["Ge", "4g", 0.3815, 0.8815, 0]]}}, "notes_on_the_results": {"notes": ["The hull is built from a list of measured and predicted phases of these elements, in the same method. Most of those were relaxed by a learned potential and then loosely by DFT, which in a few left the potential's cell as it was. Unlike the crystal, the competing phases and elements weren't searched for opposed orders of spins that no one atom holds, which could lower some of them.", "The magnetic order is undecided, since the lowest states are too close to rank with confidence. Each spin is spread over several atoms or lies between them. The spin density's absolute value adds up to 0.63 μB per formula unit, and the moments within atomic spheres, without their signs, to 0.03. The state that counts as parallel spins has a net moment of 0.47 μB per formula unit, though part of that state's own spin density is opposed, so that its absolute value adds up to 0.75. DFT often gives a metal weak moments that the real one lacks, so this one's may not be real."]}, "run_times": {"relaxation_and_ground_state": ["The learned potential PET-MAD, first guess at the structure, which DFT may not use (10 atoms): 13 s on 4 vCPUs (AMD EPYC).", "r²SCAN single point, 7 runs (10 atoms): from 10 s (128 k-points, light settings) to 29 s (128 k-points, spin-polarised, light settings) on 4 vCPUs (AMD EPYC), summing to 1.9 min.", "r²SCAN single point, 5 runs (spin-polarised): from 10 s (10 atoms, 128 k-points, light settings) to 23 s (20 atoms, 64 k-points, light settings) on 16 vCPUs (AMD EPYC), summing to 73 s.", "r²SCAN relaxation, 3 runs (10 atoms, 5 steps): from 8 s (160 k-points) to 31 s (350 k-points, spin-polarised) on 16 vCPUs (AMD EPYC), summing to 55 s.", "r²SCAN single point, 17 runs (spin-polarised): from 20 s (10 atoms, 54 k-points, light settings) to 7.5 min (20 atoms, 192 k-points) on 4 vCPUs (Intel Xeon), summing to 35 min.", "r²SCAN single point (20 atoms, 432 k-points, spin-polarised): 2.1 min on 16 vCPUs (Intel Xeon).", "r²SCAN relaxation (20 atoms, 192 k-points, spin-polarised, 4 steps): 69 s on 16 vCPUs (Intel Xeon).", "r²SCAN single point with band energies (20 atoms, 192 k-points, bands at 84 k-points, spin-polarised): 4.1 min on 16 vCPUs (Intel Xeon).", "Together these used 5.0 vCPU-hours."]}}